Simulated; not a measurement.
{"formula": "Cu6ScO8Cl", "space_group": "Fm-3m", "property": "plasma frequency and Fermi velocity", "method": {"name": "r²SCAN", "program": "The DFT code and BoltzTraP2 26.3.1", "known_error": "In our tests on 28 metals, its plasma frequencies missed the measured ones by 13% in the median and were mostly too high, most of all in the magnets Fe and FeSn, at 1.7 and 2.6 times the measured."}, "notes": ["BoltzTraP2 interpolated the bands from 476 irreducible k-points. The sums over the Fermi surface are at 300 K, without spin–orbit coupling, averaged over magnetic domains. The plasma frequency is Drude's, unscreened. All electrons are taken to have one mean free path λ, which isn't calculated. Correlations that make electrons heavier are left out.", "These are the figures of the magnetic order that is given, and can change much with that order.", "The remaining notes are on the crystal's structure and ground state.", "Without a U, r²SCAN can turn an insulating oxide or halide with moments into a metal.", "r²SCAN can give a metal moments that are too large, or that the real one lacks, and can choose the wrong order."], "caution": "The crystal's structure or ground state is in some doubt; see the notes after the results.", "structure": {"cell": {"a": 9.05}, "sites": [["Cu", "24d", 0, 0.25, 0.25], ["Sc", "4a", 0, 0, 0], ["Cl", "4b", 0.5, 0.5, 0.5], ["O", "32f", 0.141, 0.141, 0.141]], "relaxed_in": "r²SCAN", "starting_structure": "a calculated one, made by putting other elements into a structure from the Materials Project or the Crystallography Open Database and relaxing it with the learned potential PET-OMat"}, "values": {"plasma_frequency_eV": 1.37, "rms_fermi_velocity_1e5_m_per_s": 2.68, "resistivity_times_mean_free_path_1e-16_ohm_m2": 73.3, "spin_polarisation_of_current_percent": 100}, "ground_state": {"method": "r²SCAN", "program": "dft", "energy_above_hull_meV_per_atom": 0, "magnetic_order": "ferrimagnetic"}, "notes_on_the_results": {"notes": ["The mean plasma frequency is 1.37 eV for the majority spin and 0.01 eV for the minority spin, which add in squares. In these sums the two spins have 0.12 and 0.00 states per eV and atom. With one relaxation time, the current's spin polarisation is 100%, in favour of the majority spin.", "The remaining notes are on the crystal's structure and ground state.", "In its magnetic order, a distortion strains the crystal by up to 0.4% and shifts atoms by up to 0.03 Å, which is averaged out in the structure that is given."]}, "run_times": {"this_property": ["r²SCAN single point with band energies, 5 runs (16 atoms, 8×8×8 k-mesh, spin-polarised): from 16 s (bands at 71 k-points) to 98 s (bands at 476 k-points) on 16 vCPUs, summing to 4.9 min.", "BoltzTraP2, band interpolation and Boltzmann transport, 3 runs (16 atoms, 8 bands): from 4 s (71 irreducible k-points) to 4 s (476 irreducible k-points) on 4 vCPUs (Intel Xeon), summing to 12 s.", "Together these used 80 vCPU-minutes."]}}